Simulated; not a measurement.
{"formula": "Cu2ZnTiS4", "space_group": "I-42m", "property": "orbital make-up of the electronic states", "method": {"name": "r²SCAN, with Löwdin's projections of the states", "program": "our DFT code", "known_error": "In our tests on 61 crystals, our DFT code and VASP agreed within 0.05 eV on a centre and 1 point on a share nine times in ten, but another choice of orbitals often changes a share by 10 to 60% of itself, and typically moves a centre by 0.1 eV, or by 0.3 for an early metal's d and 0.7 for a metal's p."}, "notes": ["Our DFT code projects the states on free atoms' orbitals, made orthogonal by Löwdin's method, and our own script averages over energy, so counts and shares are approximate.", "A shell's centre is the mean energy of the middle 80% of its filled states, over all its element's atoms, and its marks are the means around their 10% and 90% points. Its count includes its share of the bonds, so a formally empty shell has one too.", "In our tests against measurement (in arXiv:1505.05245 and arXiv:2007.11150), r²SCAN put the d states of Zn and Cd 1.6 to 3.2 eV too high.", "The shares of the highest filled and the lowest empty state are means over any states that are degenerate with them. Those within 0.3 eV can differ, since a flatter band nearby can outweigh that state.", "The rest of the states lies in shells that aren't named, such as most elements' outer s, or in no orbital, as between the atoms. Most metals' empty p shells aren't projected on, so their neighbours' counts and shares take in part of that weight.", "The remaining notes are on the crystal's structure and ground state.", "r²SCAN puts Cu's and Ag's filled d levels too high, so such a compound's gap is typically 0.6 to 1.1 eV too narrow, and can close."], "structure": {"cell": {"a": 5.353, "c": 10.512}, "sites": [["Cu", "4d", 0, 0.5, 0.25], ["Zn", "2a", 0, 0, 0], ["Ti", "2b", 0, 0, 0.5], ["S", "8i", 0.2464, 0.2464, 0.3727]], "relaxed_in": "r²SCAN", "starting_structure": "a calculated one from the Alexandria database"}, "values": {"filled_shells": {"Cu 3d": {"electrons_per_atom": 9.7, "centre_eV": -1.77, "lower_mark_eV": -3.8, "upper_mark_eV": -0.6}, "Zn 3d": {"electrons_per_atom": 10.0, "centre_eV": -7.06, "lower_mark_eV": -7.2, "upper_mark_eV": -6.3}, "Ti 3d": {"electrons_per_atom": 2.6, "centre_eV": -2.71, "lower_mark_eV": null, "upper_mark_eV": -0.5}, "S 3p": {"electrons_per_atom": 4.9, "centre_eV": -3.64, "lower_mark_eV": -5.5, "upper_mark_eV": -0.9}}, "shares_within_0.3_eV_of_the_valence_band_top_percent": {"Cu 3d": 51, "S 3p": 39, "Ti 3d": 6, "the rest": 3}, "shares_within_0.3_eV_of_the_conduction_band_bottom_percent": {"Ti 3d": 77, "S 3p": 4, "Cu 3d": 3, "the rest": 16}, "shares_of_the_highest_filled_state_percent": {"S 3p": 49, "Cu 3d": 49, "the rest": 2}, "shares_of_the_lowest_empty_state_percent": {"Ti 3d": 83, "the rest": 16}}, "ground_state": {"method": "r²SCAN", "program": "our DFT code", "energy_above_hull_meV_per_atom": 37, "magnetic_order": "none"}, "notes_on_the_results": {"notes": ["Part of Ti 3d lies far down, among the s bands, which pull its lower mark down to −7.2 eV, so that isn't given as a value.", "Energies are from the valence-band top, and states are counted down to −12 eV, or −17 for Zn 3d, Ti 3d and S 3p. A shell may have gaps between its marks, so its centre is a mean and needn't be a level. Weight in a distant band can pull a mark far out, and the centre too."]}, "run_times": {"this_property": ["Our DFT code, r²SCAN single point with density of states (8 atoms, 6×6×6 k-mesh, 12×12×12 k-mesh for the density of states): 16 s on 16 vCPUs (AMD EPYC)."]}}